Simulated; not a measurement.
{"formula": "Y4RhCl5", "space_group": "C2/m", "property": "Bader charges", "method": {"name": "r²SCAN+rVV10, with Bader's analysis of the density", "program": "our DFT code", "known_error": "In our tests on over 100 crystals, our DFT code's and VASP's mean charges of an element differed by 0.01 e in the median, and by about 0.3 e at most, in perchlorates, where our DFT code's match a calculation with all the electrons."}, "notes": ["Sites are numbered by element in the order of the structure's list, and are given only where an element's atoms differ by 0.05 e or more.", "A Bader charge is not an oxidation state: in a salt it's usually smaller, and in an alloy it also counts how the atoms share the space.", "Our own script averages the atoms' charges, and gives any maximum of the density on a bond between two like atoms of a non-metal or metalloid to those atoms.", "Electrons between the atoms, as in an electride, count as an atom's unless the density has a maximum there.", "The remaining notes are on the crystal's structure and ground state.", "Without a U, r²SCAN+rVV10 can turn an insulating oxide or halide with moments into a metal.", "r²SCAN+rVV10 can give a metal moments that are too large, or that the real one lacks, and can choose the wrong order."], "caution": "The crystal's structure or ground state is in some doubt; see the notes after the results.", "values": {"mean_charges_e": {"Y": 1.75, "Rh": -2.85, "Cl": -0.83}, "charges_of_unlike_sites_e": {"Y1": 1.8, "Y2": 1.7, "Cl1": -0.87, "Cl2": -0.84, "Cl3": -0.8}, "mean_basin_volumes_Å3": {"Y": 16.4, "Rh": 35.1, "Cl": 32.8}}, "structure": {"cell": {"a": 17.717, "b": 3.859, "c": 8.152, "beta": 105.39}, "sites": [["Y", "4i", 0.1554, 0, 0.0913], ["Y", "4i", 0.4966, 0, 0.7699], ["Rh", "2a", 0, 0, 0], ["Cl", "2c", 0, 0, 0.5], ["Cl", "4i", 0.3239, 0, 0.1468], ["Cl", "4i", 0.325, 0, 0.6621]], "relaxed_in": "r²SCAN+rVV10", "starting_structure": "a calculated one from the Alexandria database"}, "ground_state": {"method": "r²SCAN+rVV10", "program": "our DFT code", "energy_above_hull_meV_per_atom": 54, "magnetic_order": "ferromagnetic", "kind_of_order_is_decided_in_this_method": false}, "notes_on_the_results": {"notes": ["The remaining notes are on the crystal's structure and ground state.", "The magnetic order is undecided, since the lowest states are too close to rank with confidence."]}, "run_times": {"this_property": ["Our DFT code, r²SCAN+rVV10 single point with Bader charges (10 atoms, 405 k-points, spin-polarised): 87 s on 16 vCPUs (Intel Xeon)."]}}